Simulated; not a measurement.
{"formula": "PdAuO2", "space_group": "C2/m", "property": "plasma frequency and Fermi velocity", "method": {"name": "r²SCAN", "program": "The DFT code and BoltzTraP2 26.3.1", "known_error": "In our tests on 28 metals, its plasma frequencies missed the measured ones by 13% in the median and were mostly too high, most of all in the magnets Fe and FeSn, at 1.7 and 2.6 times the measured."}, "notes": ["BoltzTraP2 interpolated the bands from 1352 irreducible k-points. The sums over the Fermi surface are at 300 K, without spin–orbit coupling. The plasma frequency is Drude's, unscreened. All electrons are taken to have one mean free path λ, which isn't calculated. Correlations that make electrons heavier are left out."], "caution": "Some of these results are doubtful; see the notes after them.", "values": {"plasma_frequency_eV": 0.49, "rms_fermi_velocity_1e5_m_per_s": 1.37, "resistivity_times_mean_free_path_1e-16_ohm_m2": 307, "lowest_plasma_frequency_eV": 0.42, "highest_plasma_frequency_eV": 0.57, "resistivity_times_mean_free_path_along_best_axis_1e-16_ohm_m2": 235, "resistivity_times_mean_free_path_along_worst_axis_1e-16_ohm_m2": 390}, "structure": {"cell": {"a": 12.44, "b": 3.043, "c": 6.188, "beta": 108.71}, "sites": [["Pd", "2a", 0, 0, 0], ["Pd", "2d", 0, 0.5, 0.5], ["Au", "4i", 0.2331, 0, 0.7858], ["O", "4i", 0.0601, 0, 0.7252], ["O", "4i", 0.4003, 0, 0.8366]], "relaxed_in": "r²SCAN", "starting_structure": "a calculated one from the Materials Project"}, "ground_state": {"method": "r²SCAN", "program": "dft", "energy_above_hull_meV_per_atom": 41, "magnetic_order": "none"}, "notes_on_the_results": {"notes": ["The plasma frequency is 0.57 eV along b, 0.47 at 7° from a and 0.42 at 7° from the normal to the ab plane, with a root mean square of 0.49. On their own k-mesh, these sums have 0.068 states per eV and atom at the Fermi level.", "The resistivity times λ is 235 × 10⁻¹⁶ Ω m² along b, 336 normal to the bc plane and 390 along c, with a harmonic mean of 307.", "In this method it has few carriers, whose number rests on a slight overlap of the bands, so these figures are only rough.", "The remaining notes are on the crystal's structure and ground state.", "Learned potentials relaxed some other structures of this formula and put them higher, and DFT didn't calculate them, so one may still be lower.", "The ground state's bands, in r²SCAN, touch or overlap only slightly, and that functional can close a real gap.", "Spin–orbit coupling takes the ground state's density of states at the Fermi level from 0.10 to 0.13 per eV per atom."]}, "run_times": {"this_property": ["r²SCAN single point with band energies, 5 runs (8 atoms, 450 k-points): from 8 s (bands at 176 k-points) to 19 s (bands at 1,352 k-points) on 16 vCPUs (AMD EPYC), summing to 61 s.", "BoltzTraP2, band interpolation and Boltzmann transport, 3 runs (8 atoms, 3 bands): from 3 s (176 irreducible k-points) to 10 s (1,352 irreducible k-points) on 4 vCPUs (AMD EPYC), summing to 17 s.", "Together these used 17 vCPU-minutes."]}}